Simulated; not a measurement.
{"formula": "SrBi2Ta2O9", "space_group": "Aea2", "property": "phonon spectrum", "method": {"name": "harmonic phonons by finite displacements in r²SCAN", "program": "Our DFT code for the forces and phonopy 4.13 for the interpolation, with our own scripts for the force constants and sums", "known_error": "In our tests of r²SCAN, 11 of 136 crystals with a measured structure had an imaginary mode, and in 7 crystals whose lowest mode was at 20i to 73i cm⁻¹, VASP's lay within 9 cm⁻¹ of it."}, "notes": ["The force constants are from frozen waves at 6 distinct wavevectors, on a superlattice that is at least 11 Å across.", "The LO–TO splitting is from Born charges and ε∞ found by perturbation theory in our DFT code with r²SCAN.", "The zone's boundary is listed only where a wave doubles the cell.", "The dispersion's lines are in the reciprocal axes of the conventional cell, and run from Γ up to the wave that doubles the primitive cell. A point with * is interpolated, which is least sure for the lowest branches, and can make a real mode imaginary. At ζ = 0 the longitudinal modes have their shift for that direction.", "A negative frequency is an imaginary one.", "Wavevectors q are in the reciprocal axes of the conventional cell. After ≡ comes the shortest equivalent one.", "The vibrations are calculated without spin–orbit coupling, which can shift them with such heavy atoms."], "caution": "Some of these results are doubtful; see the notes after them.", "values": {"has_imaginary_modes": true, "most_imaginary_frequency_cm-1": -66, "most_imaginary_at": "q = (0, 0, 1) ≡ (0, 1, 0)", "highest_frequency_cm-1": 937, "optical_frequencies_at_gamma_cm-1": [-49, 19, 30, 48, 49, 59, 60, 71, 75, 77, 84, 84, 87, 95, 108, 121, 124, 124, 127, 128, 131, 132, 139, 148, 155, 157, 162, 164, 178, 188, 188, 194, 201, 203, 207, 213, 223, 235, 238, 245, 248, 268, 274, 274, 279, 284, 295, 297, 302, 308, 329, 346, 350, 356, 369, 404, 430, 433, 436, 438, 441, 442, 450, 475, 483, 516, 527, 561, 586, 597, 601, 611, 641, 644, 647, 655, 656, 763, 782, 934, 937], "frequencies_at_zone_boundary_cm-1": {"q = (0, 0, 1) ≡ (0, 1, 0)": [-66, 22, 27, 30, 32, 43, 48, 54, 60, 65, 75, 82, 87, 87, 88, 94, 97, 102, 110, 124, 125, 126, 131, 131, 131, 137, 150, 150, 153, 163, 171, 176, 187, 189, 194, 199, 209, 210, 214, 220, 236, 238, 259, 266, 267, 267, 280, 283, 287, 301, 301, 306, 326, 332, 344, 356, 375, 396, 423, 430, 433, 436, 439, 440, 442, 450, 478, 483, 513, 567, 586, 597, 601, 611, 623, 636, 647, 656, 656, 711, 782, 783, 934, 937], "q = (0, 1/2, 1/2)": [36, 36, 48, 48, 72, 72, 81, 81, 97, 97, 101, 101, 103, 103, 112, 112, 124, 124, 129, 129, 139, 139, 146, 146, 150, 150, 166, 166, 171, 171, 182, 182, 189, 189, 196, 196, 207, 207, 224, 224, 228, 228, 255, 255, 258, 258, 284, 284, 319, 319, 334, 334, 371, 371, 383, 383, 385, 385, 392, 392, 414, 414, 456, 456, 463, 463, 469, 469, 521, 521, 565, 565, 623, 623, 634, 634, 663, 663, 664, 664, 880, 880, 887, 887], "q = (1/2, 1/2, 1/2)": [38, 38, 54, 54, 58, 58, 66, 66, 79, 79, 84, 84, 91, 91, 105, 105, 112, 112, 114, 114, 119, 119, 134, 134, 141, 141, 153, 153, 184, 184, 199, 199, 217, 217, 225, 225, 232, 232, 246, 246, 278, 278, 297, 297, 314, 314, 320, 320, 323, 323, 332, 332, 348, 348, 353, 353, 377, 377, 380, 380, 428, 428, 429, 429, 476, 476, 506, 506, 532, 532, 546, 546, 571, 571, 588, 588, 659, 659, 662, 662, 886, 886, 886, 886], "q = (1/2, 0, 1) ≡ (1/2, 1, 0)": [47, 47, 53, 53, 61, 61, 84, 84, 99, 99, 100, 100, 108, 108, 110, 110, 116, 116, 129, 129, 134, 134, 150, 150, 155, 155, 162, 162, 164, 164, 177, 177, 208, 208, 216, 216, 221, 221, 230, 230, 235, 235, 258, 258, 277, 277, 299, 299, 307, 307, 320, 320, 331, 331, 356, 356, 385, 385, 388, 388, 399, 399, 455, 455, 471, 471, 501, 501, 534, 534, 551, 551, 628, 628, 641, 641, 649, 649, 679, 679, 878, 878, 887, 887], "q = (1/2, 0, 0)": [50, 50, 57, 57, 67, 67, 77, 77, 92, 92, 101, 101, 106, 106, 113, 113, 122, 122, 124, 124, 133, 133, 150, 150, 157, 157, 162, 162, 169, 169, 176, 176, 208, 208, 214, 214, 221, 221, 227, 227, 244, 244, 257, 257, 279, 279, 290, 290, 317, 317, 322, 322, 323, 323, 353, 353, 384, 384, 391, 391, 400, 400, 455, 455, 470, 470, 514, 514, 531, 531, 542, 542, 628, 628, 641, 641, 649, 649, 680, 680, 878, 878, 887, 887]}, "dispersion_cm-1": {"(ζ, 0, 0)": {"ζ = 0": [-49, 0, 0, 0, 19, 34, 48, 49, 59, 60, 71, 75, 77, 84, 84, 87, 95, 108, 121, 124, 127, 127, 128, 131, 132, 139, 148, 155, 157, 162, 178, 188, 188, 195, 201, 203, 207, 213, 223, 229, 238, 245, 248, 268, 274, 274, 275, 284, 295, 297, 301, 308, 329, 346, 350, 356, 368, 388, 404, 430, 433, 436, 438, 441, 442, 450, 475, 506, 517, 527, 561, 586, 597, 611, 641, 644, 647, 655, 656, 763, 765, 782, 934, 937], "ζ = 1/4*": [30, 40, 40, 43, 52, 59, 64, 75, 75, 79, 85, 89, 100, 101, 106, 110, 114, 115, 122, 123, 124, 132, 133, 137, 137, 139, 143, 152, 154, 168, 182, 190, 197, 207, 210, 219, 224, 227, 229, 232, 237, 242, 259, 263, 268, 268, 284, 288, 292, 300, 307, 319, 333, 339, 341, 363, 368, 379, 382, 421, 423, 430, 443, 453, 454, 454, 495, 512, 517, 523, 552, 574, 607, 620, 642, 645, 650, 657, 660, 719, 802, 831, 922, 925], "ζ = 1/2": [50, 50, 57, 57, 67, 67, 77, 77, 92, 92, 101, 101, 106, 106, 113, 113, 122, 122, 124, 124, 133, 133, 150, 150, 157, 157, 162, 162, 169, 169, 176, 176, 208, 208, 214, 214, 221, 221, 227, 227, 244, 244, 257, 257, 279, 279, 290, 290, 317, 317, 322, 322, 323, 323, 353, 353, 384, 384, 391, 391, 400, 400, 455, 455, 470, 470, 514, 514, 531, 531, 542, 542, 628, 628, 641, 641, 649, 649, 680, 680, 878, 878, 887, 887]}, "(0, ζ, 0)": {"ζ = 0": [-46, 0, 0, 0, 19, 30, 49, 59, 60, 68, 72, 75, 79, 84, 84, 95, 100, 108, 121, 124, 124, 127, 128, 131, 132, 139, 148, 155, 157, 162, 164, 178, 188, 188, 195, 201, 203, 207, 219, 223, 235, 238, 248, 268, 274, 274, 279, 285, 295, 297, 302, 302, 308, 346, 350, 356, 369, 396, 423, 430, 433, 436, 439, 441, 442, 450, 475, 483, 516, 561, 586, 597, 601, 611, 623, 641, 647, 655, 656, 711, 782, 784, 934, 937], "ζ = 1/2*": [-60, 14, 18, 23, 29, 47, 50, 56, 57, 68, 71, 75, 81, 85, 92, 94, 95, 105, 122, 122, 125, 126, 131, 131, 132, 134, 150, 153, 155, 163, 167, 177, 188, 188, 197, 197, 206, 209, 219, 220, 236, 238, 251, 267, 268, 279, 279, 282, 284, 299, 304, 305, 317, 339, 348, 356, 373, 396, 423, 430, 433, 436, 439, 440, 442, 450, 476, 483, 514, 564, 586, 597, 601, 611, 623, 638, 647, 656, 656, 711, 782, 783, 934, 937], "ζ = 1": [-66, 22, 27, 30, 32, 43, 48, 54, 60, 65, 75, 82, 87, 87, 88, 94, 97, 102, 110, 124, 125, 126, 131, 131, 131, 137, 150, 150, 153, 163, 171, 176, 187, 189, 194, 199, 209, 210, 214, 220, 236, 238, 259, 266, 267, 267, 280, 283, 287, 301, 301, 306, 326, 332, 344, 356, 375, 396, 423, 430, 433, 436, 439, 440, 442, 450, 478, 483, 513, 567, 586, 597, 601, 611, 623, 636, 647, 656, 656, 711, 782, 783, 934, 937]}, "(0, 0, ζ)": {"ζ = 0": [-49, 0, 0, 0, 19, 30, 48, 49, 59, 60, 71, 75, 77, 84, 84, 87, 95, 108, 121, 124, 125, 128, 131, 131, 132, 139, 148, 155, 158, 162, 164, 178, 188, 195, 201, 203, 207, 213, 223, 232, 235, 238, 245, 268, 273, 274, 279, 285, 294, 297, 302, 308, 329, 346, 349, 355, 369, 404, 427, 433, 436, 438, 441, 442, 446, 450, 475, 483, 516, 527, 561, 586, 597, 601, 641, 644, 647, 655, 656, 755, 763, 794, 934, 937], "ζ = 1/2*": [36, 36, 42, 54, 68, 76, 79, 82, 95, 99, 100, 102, 103, 103, 109, 114, 125, 125, 126, 132, 138, 141, 145, 148, 149, 150, 166, 167, 169, 173, 182, 186, 188, 189, 191, 200, 206, 208, 221, 225, 228, 234, 245, 258, 258, 260, 280, 292, 318, 320, 325, 341, 368, 373, 382, 383, 385, 387, 391, 393, 413, 415, 455, 458, 461, 463, 465, 474, 512, 530, 559, 569, 623, 623, 635, 635, 663, 663, 664, 665, 880, 881, 887, 888], "ζ = 1": [-66, 22, 27, 30, 32, 43, 48, 54, 60, 65, 75, 82, 87, 87, 88, 94, 97, 102, 110, 124, 125, 126, 131, 131, 131, 137, 150, 150, 153, 163, 171, 176, 187, 189, 194, 199, 209, 210, 214, 220, 236, 238, 259, 266, 267, 267, 280, 283, 287, 301, 301, 306, 326, 332, 344, 356, 375, 396, 423, 430, 433, 436, 439, 440, 442, 450, 478, 483, 513, 567, 586, 597, 601, 611, 623, 636, 647, 656, 656, 711, 782, 783, 934, 937]}}, "density_of_states": {"bin_width_cm-1": 50, "percent_of_modes": [4, 11, 16, 9, 9, 8, 7, 6, 5, 5, 4, 3, 4, 4, 0, 0, 1, 2, 1], "percent_imaginary": 0.3}, "mean_frequency_cm-1": null, "zero_point_energy_meV_per_atom": null, "vibrational_entropy_J_per_K_mol_atoms": null, "isochoric_heat_capacity_J_per_K_mol_atoms": null}, "structure": {"cell": {"a": 5.554, "b": 25.159, "c": 5.585}, "sites": [["Sr", "4a", 0, 0, 0], ["Bi", "8b", 0.0064, 0.2003, 0.1081], ["Ta", "8b", 0.0004, 0.0833, 0.5016], ["O", "4a", 0, 0, 0.4866], ["O", "8b", 0.0113, 0.158, 0.477], ["O", "8b", 0.2385, 0.424, 0.7305], ["O", "8b", 0.2406, 0.0744, 0.7507], ["O", "8b", 0.2455, 0.2501, 0.8035]], "relaxed_in": "r²SCAN", "starting_structure": "a calculated one from the Alexandria database"}, "ground_state": {"method": "r²SCAN", "program": "our DFT code", "energy_above_hull_meV_per_atom": 5, "magnetic_order": "none"}, "notes_on_the_results": {"notes": ["There are imaginary modes at 2 of the 6 wavevectors that were calculated. The lowest calculated mode is 66i cm⁻¹ at the zone-boundary point q = (0, 0, 1) ≡ (0, 1, 0). It has 68% of its kinetic energy on O and 31% on Bi. O moves furthest. So the crystal would distort at 0 K, unless zero-point motion prevents it. Heat can make such a structure stable, which harmonic phonons can't show.", "The optical frequencies at Γ are without the shift of the longitudinal modes, which takes none above the highest.", "The sums over the modes don't count as values, since they need every mode to be real. With every imaginary mode, which is 0.3% of all, taken as a real one of the same size, the sums over the zone give a mean frequency of 311 cm⁻¹, a zero-point energy of 57.8 meV per atom, and at 298 K an entropy of 24.8 and a heat capacity of 20.1 J/(K·mol of atoms).", "The remaining notes are on the crystal's structure and ground state.", "The crystal lies 5 meV per atom above another structure of this formula, a measured one (COD 1525918) in space group Cmc2_1.", "Without spin–orbit coupling, a wide gap in r²SCAN of an oxide of Bi is typically within about 10% of the measured edge of absorption."]}, "run_times": {"this_property": ["Our DFT code, r²SCAN single point (28 atoms, 72 k-points): 69 s on 4 vCPUs (AMD EPYC).", "Our DFT code, r²SCAN single point, 193 runs: from 23 s (28 atoms, 72 k-points) to 2.5 min (56 atoms, 36 k-points) on 16 vCPUs (AMD EPYC), summing to 3.6 h.", "Our DFT code, r²SCAN DFPT permittivity and Born charges with their ground state (28 atoms, 48 k-points, further k-points of its own for the field's response): 52 s on 16 vCPUs (AMD EPYC).", "phonopy, phonon spectrum and thermal properties from given force constants (28 atoms): 8 s on 4 vCPUs (AMD EPYC).", "phonopy, phonon density of states from given force constants (28 atoms): 3 s on 4 vCPUs (AMD EPYC).", "phonopy, phonon dispersion from given force constants (28 atoms): 2 s on 4 vCPUs (AMD EPYC).", "Together these used 59 vCPU-hours."]}}